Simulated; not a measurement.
{"formula": "Ag3Sn", "space_group": "I4/mmm", "property": "electric field gradients and quadrupole couplings", "method": {"name": "r²SCAN", "program": "dft", "known_error": "In our tests on 74 crystals, 83 quadrupole couplings of various elements lay typically 10% from the measured ones, and within 25% four times in five, though small ones can be far off."}, "notes": ["The gradients are for atoms at rest. Vzz is the tensor's principal value of largest size. A site's number counts its element's sites in the structure's order.", "Spin–orbit coupling is left out, which can move the gradients at and beside Sn. In our tests it moved some heavy elements' by next to nothing, and Bi's in Bi₂Se₃ by over half.", "The remaining notes are on the crystal's structure and ground state.", "r²SCAN puts grey tin, the reference for Sn, about 0.1 eV per atom too far below white tin, the metal (against the real difference in Mehl et al., arXiv:2010.07168). So a metal's formation energy can be about 0.1 eV too high for each Sn atom, as our fit to measured intermetallics also finds, with a wide scatter. That changes its energy above the hull only where elemental Sn is a competing phase."], "caution": "Some of these results are doubtful; see the notes after them.", "values": {"sites": {"Ag1": {"Vzz_1e21_V_per_m2": -0.05, "asymmetry": 0.0, "Vzz_axis": "along c"}, "Ag2": {"Vzz_1e21_V_per_m2": 0.27, "asymmetry": 0.0, "Vzz_axis": "along c"}, "Sn": {"Vzz_1e21_V_per_m2": null}}}, "structure": {"cell": {"a": 4.24, "c": 8.396}, "sites": [["Ag", "2a", 0, 0, 0], ["Ag", "4d", 0, 0.5, 0.25], ["Sn", "2b", 0, 0, 0.5]], "relaxed_in": "r²SCAN", "starting_structure": "a calculated one from the Alexandria database"}, "ground_state": {"method": "r²SCAN", "program": "dft", "energy_above_hull_meV_per_atom": 42, "magnetic_order": "none"}, "notes_on_the_results": {"notes": ["In 10²¹ V/m², Vzz comes out as +0.3 (asymmetry 0.00) at Sn. That isn't given as a value, since it changes much with the k-points.", "By Löwdin's projections, Ag1's d orbitals hold 9.84 electrons, and dxy + dx²−y² − (dxz + dyz)/2 − dz² is −0.03, with z along the axis of Vzz; Ag2's d orbitals hold 9.84 electrons, and dxy + dx²−y² − (dxz + dyz)/2 − dz² is +0.01, with z along the axis of Vzz. These counts move charge from anions to cations, so they compare only between sites with like neighbours, and to about 0.03 electron. A positive imbalance makes Vzz more positive, but uneven p orbitals, which aren't counted, often outweigh it.", "The remaining notes are on the crystal's structure and ground state.", "Another structure of this formula, one built by analogy in space group Cmcm, lies 23 meV per atom below the crystal.", "Another structure of this formula, a measured one (COD 9011118) in space group Pmmn, lies 21 meV per atom below the crystal."]}, "run_times": {"this_property": ["r²SCAN single point with electric field gradients (4 atoms, 16,000 k-points): 11 s on 16 vCPUs (AMD EPYC).", "r²SCAN single point with electric field gradients (4 atoms, 5,488 k-points): 20 s on 4 vCPUs (AMD EPYC).", "r²SCAN single point (4 atoms, 3,200 k-points): 19 s on 4 vCPUs (AMD EPYC).", "Together these used 5.5 vCPU-minutes."]}}